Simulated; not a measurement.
{"formula": "CuAlS2", "space_group": "I-42d", "property": "a first look at the mean thermal expansion and, from orthorhombic up, each axis's", "method": {"name": "quasi-harmonic phonons in a learned potential, starting from the crystal as relaxed in r²SCAN", "program": "the learned potential PET-MAD", "settings": {"potential": "PET-MAD"}, "run_in": "PET-MAD", "by_quantity": ["bulk modulus: PET-MAD, Reuss's bound at 300 K, on a structure that the potential relaxed and DFT didn't", "Grüneisen parameter: PET-MAD, quasi-harmonic to first order, on a structure that the potential relaxed and DFT didn't, at 300 K", "heat capacity: PET-MAD, quasi-harmonic to first order, at constant pressure, on a structure that the potential relaxed and DFT didn't, at 300 K", "linear thermal expansion: PET-MAD, quasi-harmonic to first order, on a structure that the potential relaxed and DFT didn't, at 300 K; a mean over directions", "mean linear thermal expansion: PET-MAD, quasi-harmonic to first order, on a structure that the potential relaxed and DFT didn't; a mean over directions"], "in_general": "The potential, not DFT, relaxes the crystal, whose phonons are calculated with it pulled and pushed. Grüneisen's relation gives the expansion, at the volume of 0 K. A potential's phonons can change erratically with strain. Which axis expands most is often wrong. The potential gives the forces and stresses. Our own scripts relax the crystal and take its compliance and force constants by finite differences, phonopy interpolates those, and the scripts sum over the modes.", "caveats": ["This first-order formula was chosen here over the full quasi-harmonic one because it matched measured expansions better, and this crystal may have been among those compared."]}, "caution": "Some of these results are doubtful; see the notes after them.", "values": {"mean_linear_thermal_expansion_at_300_K_by_a_learned_potential_in_10⁻⁶/K": 8.1, "mean_linear_thermal_expansion_from_300_to_1000_K_by_a_learned_potential_in_10⁻⁶/K": 9.2, "mean_Grüneisen_parameter_at_300_K_by_a_learned_potential": 1.0, "thermal_pressure_coefficient_at_300_K_by_a_learned_potential_in_MPa/K": 1.96, "Reuss_bulk_modulus_at_300_K_by_a_learned_potential_in_GPa": "78.9 (and 82.4 at 0 K without vibrations)", "heat_capacity_at_constant_pressure_at_300_K_by_a_learned_potential_in_J/(K·mol_of_atoms)": 22.0, "thermal_expansion_along_a_at_300_K_by_a_learned_potential_in_10⁻⁶/K": 7.1, "thermal_expansion_along_b_at_300_K_by_a_learned_potential_in_10⁻⁶/K": 7.1, "thermal_expansion_along_c_at_300_K_by_a_learned_potential_in_10⁻⁶/K": 10.3}, "structure": {"cell": {"a": 5.294, "c": 10.478}, "sites": [["Cu", "4a", 0, 0, 0], ["Al", "4b", 0, 0, 0.5], ["S", "8d", 0.2568, 0.25, 0.125]], "relaxed_in": "r²SCAN", "starting_structure": "a measured one from the Crystallography Open Database"}, "notes_on_the_results": {"notes": ["Thermal expansion, quasi-harmonic to first order, in the learned potential PET-MAD, which learned r²SCAN. The potential itself relaxed the crystal, to 18.36 Å³ per atom, and every value here is for that structure, which DFT didn't relax. The phonons are on a dense mesh, with the crystal pulled and pushed a little. The axes are those of its cell in I-42d, with a = 5.30 and c = 10.47 Å. The values along them are very unsure: the length of our pulls alone can part two equivalent directions by 10 × 10⁻⁶/K, as it did when hcp Zr was treated as orthorhombic. It leaves out electrons, spins, defects, melting and other changes of phase, and any anharmonicity beyond the modes' shift with strain.", "At 300 K the mean linear coefficient is 8.1 × 10⁻⁶/K: 7.1 across c and 10.3 along c. The mean coefficient is 3.0 at 100 K, 6.7 at 200 K, 8.8 at 400 K, 9.1 at 500 K, 9.4 at 700 K, 9.6 at 1000 K and 9.7 at 1300 K, and averages 9.2 from 300 to 1000 K. The modes and the stiffness are kept as at 0 K, so a real crystal's coefficient usually rises further when hot.", "At 300 K the coefficient is the mean Grüneisen parameter, 1.00, times the heat capacity, 1.96 J/(K cm³), over three times the bulk modulus, 80.3 GPa by Reuss's bound, all at the volume that zero-point motion gives at 0 K. The first two multiply to the thermal pressure coefficient, by which the pressure rises at fixed volume: 1.96 MPa/K.", "The lowest third of the modes, at 92 cm⁻¹ on average and with 61% of their kinetic energy on Cu, have a Grüneisen parameter of 0.18, and add 0.6 × 10⁻⁶/K to the mean coefficient. For the middle third (231 cm⁻¹, 69% on S) those are 1.62 and 4.5, and for the highest (400 cm⁻¹, 57% on S) 1.33 and 3.1.", "If the cell were held, the thermal pressure would grow by 1.91 across c and 2.07 along c, in MPa/K. The compliances that turn that into strain, at the volume of 0 K, are S₁₁ + S₁₂ = 11.5, S₁₃ = −7.22 and S₃₃ = 18.3 per TPa.", "Zero-point motion changes the static crystal's volume by +0.63%, and warming to 300 K by a further +0.41%. That takes the bulk modulus from the static crystal's 82.4 GPa to 78.9. The heat capacity at 300 K is 21.8 J/(K·mol of atoms) at constant volume, and 22.0 at constant pressure."], "on_the_method": {"caveats": ["The phonons are on a dense mesh, with the crystal pulled and pushed a little. The axes are those of its cell in I-42d, with a = 5.30 and c = 10.47 Å. The values along them are very unsure: the length of our pulls alone can part two equivalent directions by 10 × 10⁻⁶/K, as it did when hcp Zr was treated as orthorhombic. It leaves out electrons, spins, defects, melting and other changes of phase, and any anharmonicity beyond the modes' shift with strain."]}}, "run_times": {"this_calculation": ["The learned potential PET-MAD, relaxation (8 atoms): 12 s on 4 vCPUs (AMD EPYC).", "The learned potential PET-MAD, relaxation, and quasi-harmonic phonons in supercells (8-atom unit cell): 2.5 min on 4 vCPUs (AMD EPYC).", "Together these used 11 vCPU-minutes."]}}